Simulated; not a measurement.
{"subject": "A step of wet etching: the Si–C bond of Si(OH)–CH₂ at a corner of the cage Si₄(CH₂)₆, whose other corners bear H, attacked in water by OH⁻, with 3 further water molecules", "context": "The cluster is a free molecule that stands for one site of SiC, with no lattice to hold it. The etchant is met in TMAH, KOH and ammonia baths. Clusters and etchants are crossed systematically, so this needn't be a workable etch, and one step's rate isn't a film's etch rate.", "cluster_smiles": "O[Si:1]12C[SiH]3C[SiH](C[SiH](C3)[CH2:2]1)C2", "etchant_smiles": "[OH-:3]", "numbered_atoms": "1 is the centre, 2 leaves it, and 3 or an atom like it attacks. Protons on N, O, S and halogens are free to move, so the names are of the starting forms.", "total_charge": -1, "method": {"search": "A learned potential (OrbMol-v2), with a correction for the solvent that we fitted to DFT, searched at random for the complexes, intermediates and saddles, with protons passing directly or by way of the other molecules. It kept only paths on which the named etchant breaks the named bond, though a water may bind the centre too, and which leave the cluster's other bonds whole. So an attack by another of the molecules, on another bond or on a capping group may be faster. Most of that search ran on a quicker network that we taught to copy the potential, which then refined the lowest. All structures are closed shells, so no path by way of radicals, or of the solid's own electrons and holes, was searched.", "structures_and_vibrations": "B3LYP-D4 in PySCF, in a C-PCM continuum of water with SMD's radii (but at least 2 Å for metals), then converged the lowest candidates, followed each saddle downhill to both its ends by relaxations in short steps, and gave the vibrations, by differences of its forces. Its basis is def2-SVP on H to F, and def2-TZVP on heavier atoms without the main groups' f functions, with diffuse functions on N, chalcogens and halogens. Every structure, vibration and energy here is from DFT or beyond. ", "energies": "Final energies are single points by PySCF, in the def2-TZVPD basis with density fitting, in SMD's continuum of water at 25 °C, with SMD18's radii for Br and I and at least 2 Å for each metal. Elements past Kr have def2's scalar-relativistic core potentials, and there is no other relativity, no spin–orbit coupling and no counterpoise correction. The second continuum is C-PCM, with 1.2 times the van der Waals radii (1.32 Å for H, and at least 2.4 Å for metals) and no surface tensions. The values in a vacuum are on the same structures. There most ions with two or more negative charges don't bind their last electrons, which only the basis holds in. CCSD(T) is a composite estimate of its basis limit in a vacuum, with ωB97M-V's solvation energy added: Hartree–Fock in quadruple zeta, MP2's correlation extrapolated from triple and quadruple zeta (both by PySCF), and Psi4's DLPNO-CCSD(T) less its local MP2 in triple zeta, with its normal cut-offs, but for a tight one on pairs and looser ones on triples. The bases are jun-cc-pV(n+d)Z for H, B to F and Al to Cl, cc-pwCVnZ for the d block, and aug-cc-pwCVnZ less its highest diffuse shell for the heavier p block, with core potentials from Cu on. The d block's outer cores and the heavier p block's d shells are correlated, and other cores are frozen. On 14 small reactions of ours, the local approximation was 0.014 eV (0.6% of their mean size) from canonical CCSD(T) on average, and at most 0.04 eV (3%), and bound every complex a little too weakly.", "charges_and_bond_orders": "Charges, Wiberg's bond orders (both in intrinsic atomic orbitals) and frontier levels are ωB97M-V's in SMD. Atoms are numbered by their lines in that point's own structure, and angles are in degrees.", "free_energies": "A free energy adds to each method's energy the zero-point and thermal terms of a rigid rotor and harmonic oscillator, with Grimme's free-rotor entropy for soft modes, at 1 mol/L. Each state is the lowest arrangement that was found for it, with no symmetry number or entropy of conformers, so values are for one bond. Changes of conformer and of hydrogen bonds, the moves of protons away from an intermediate's centre or within the reactants' and products' complexes, and a metal's uptake of water are all taken to be fast.", "barriers_and_rates": "The barrier is the largest rise in free energy along the path, from the separate reactants, their complex, or any intermediate that is reached before that rise's top. B3LYP-D4, with estimated thermal terms, judges which minima off the path are so reached. But where such a minimum seemed deep enough to raise the barrier, and its way in lay within about 30 kJ/mol of that top, ωB97M-V at 25 °C settles it for all methods. Every method's barrier is along the path that is lowest by ωB97M-V, which needn't be its own lowest. Rates are Eyring's, with no tunnelling or recrossing. The continuum is that of pure water at 25 °C at every temperature, which is a rough stand-in for a hot or concentrated bath, and its own entropy is counted in the energy. Bringing molecules together costs a gas's entropy here, so a barrier from the separate reactants probably grows too fast with temperature, by roughly 15 kJ/mol in 100 K, and these rates give no reliable activation energy."}, "known_errors": "These calculations missed their check against measurements, in every method. On 31 measured rates of molecules in water, ωB97M-V's barriers are 13 kJ/mol (17%) off on average, which is over a hundredfold in rate. It orders 49 of 53 clearly different pairs of molecules' rates rightly, but its differences are about as far off as the measured ones are large. Against 19 etch rates of Si, Ge and their compounds, each taken as one site's barrier, it's 27 kJ/mol (30%) off, and orders only 16 of 21 clear pairs rightly, so it doesn't predict selectivities. Its 22 activation energies are 30 kJ/mol (51%) too low on average. No molecule tested an oxidation, fluoride's attack on Si, or any bond of Si or Ge but Si–O, and nothing tested HfO₂, ZrO₂, a low-k film or any III–V compound but AlN. Water's own path also runs in such a bath, so a barrier above water's doesn't mean that this etchant slows the step. In our own tests, three new searches in place of the one, with an earlier and less thorough way of following them up, moved 102 barriers by 4 kJ/mol (6%) on average, 13 of them by over 10, and by at most 26. Converging and vibrating the structures again in a triple-zeta basis on every atom moved 21 smaller cases' barriers by 1.2 kJ/mol (1.4%) on average, and by at most 4. The forces leave out the grid's response. Adding it, on a finer grid, moved 34 structures' free energies by 0.3 kJ/mol on average (0.4% of a typical barrier), and by at most 3.", "separate_reactants": {"about": "The zero of every level is the cluster alone at 1 mol/L, and the etchant together with its waters at 1 mol/L, each in the continuum.", "cluster": {"centre": "Si2", "centre's_charge": 1.58, "centre's_neighbours": [{"atoms": "Si2–C10", "group": "CH₂(Si), which leaves", "length_ang": 1.864, "bond_order": 0.82, "charge": -1.1}, {"atoms": "Si2–O1", "group": "OH", "length_ang": 1.677, "bond_order": 0.75, "charge": -0.9, "hydrogen_bonds_accepted": 0, "angle_from_the_leaving_atom": 107}, {"atoms": "Si2–C3", "group": "CH₂(Si)", "length_ang": 1.87, "bond_order": 0.8, "charge": -1.11, "angle_from_the_leaving_atom": 109}, {"atoms": "Si2–C11", "group": "CH₂(Si)", "length_ang": 1.87, "bond_order": 0.8, "charge": -1.11, "angle_from_the_leaving_atom": 109}], "highest_filled_eV": -9.589, "lowest_empty_eV": 0.793}, "etchant_with_its_waters": {"molecules": "OH⁻ + 3 H₂O", "highest_filled_eV": -9.85}}, "mechanism": "associative: the centre takes a new group, and the bond breaks afterwards", "lowest_path_found": [{"point": "the reactants' complex", "molecules": "Si₄C₆H₁₅O⁻ + 4 H₂O", "free_energy_at_25_C_kJ_per_mol": {"ωB97M-V": 1.6, "PBE0-D3(BJ)": -0.2, "r²SCAN-D4": -4.4, "LC-ωPBE-D3(BJ)": 5.1, "ωB97M-V in C-PCM": 0.3}, "energy_without_thermal_terms_by_ωB97M-V_kJ_per_mol": -61.1, "centre": "Si2", "centre's_charge": 1.55, "centre's_neighbours": [{"atoms": "Si2–C10", "group": "CH₂(Si), which leaves", "length_ang": 1.888, "bond_order": 0.77, "charge": -1.11}, {"atoms": "Si2–O1", "group": "O", "length_ang": 1.626, "bond_order": 0.9, "charge": -1.0, "hydrogen_bonds_accepted": 3, "angle_from_the_leaving_atom": 112}, {"atoms": "Si2–C3", "group": "CH₂(Si)", "length_ang": 1.888, "bond_order": 0.77, "charge": -1.11, "angle_from_the_leaving_atom": 107}, {"atoms": "Si2–C11", "group": "CH₂(Si)", "length_ang": 1.888, "bond_order": 0.77, "charge": -1.11, "angle_from_the_leaving_atom": 107}]}, {"point": "saddle 1", "what": "Between the two ends of its descents, Si2–O12 forms.", "unstable_mode_per_cm": "157i", "that_mode_mostly_changes": ["Si2–O12"], "free_energy_at_25_C_kJ_per_mol": {"ωB97M-V": 88.7, "PBE0-D3(BJ)": 94.6, "r²SCAN-D4": 86.8, "LC-ωPBE-D3(BJ)": 98.2, "ωB97M-V in C-PCM": 87.2}, "energy_without_thermal_terms_by_ωB97M-V_kJ_per_mol": 17.0, "centre": "Si2", "centre's_charge": 1.52, "centre's_neighbours": [{"atoms": "Si2–C10", "group": "CH₂(Si), which leaves", "length_ang": 1.887, "bond_order": 0.8, "charge": -1.08}, {"atoms": "Si2–O1", "group": "OH", "length_ang": 1.715, "bond_order": 0.69, "charge": -0.86, "hydrogen_bonds_accepted": 1, "angle_from_the_leaving_atom": 117}, {"atoms": "Si2–C3", "group": "CH₂(Si)", "length_ang": 1.886, "bond_order": 0.8, "charge": -1.08, "angle_from_the_leaving_atom": 117}, {"atoms": "Si2–C11", "group": "CH₂(Si)", "length_ang": 1.945, "bond_order": 0.71, "charge": -1.1, "angle_from_the_leaving_atom": 99}, {"atoms": "Si2–O12", "group": "OH", "length_ang": 2.308, "bond_order": 0.23, "charge": -0.88, "hydrogen_bonds_accepted": 2, "angle_from_the_leaving_atom": 85}]}, {"point": "intermediate 1", "what": "an adduct", "molecules": "Si₄C₆H₁₇O₂⁻ + 3 H₂O", "free_energy_at_25_C_kJ_per_mol": {"ωB97M-V": 79.8, "PBE0-D3(BJ)": 87.0, "r²SCAN-D4": 79.5, "LC-ωPBE-D3(BJ)": 90.5, "ωB97M-V in C-PCM": 76.5}, "energy_without_thermal_terms_by_ωB97M-V_kJ_per_mol": 5.1, "centre": "Si2", "centre's_charge": 1.53, "centre's_neighbours": [{"atoms": "Si2–C10", "group": "CH₂(Si), which leaves", "length_ang": 1.908, "bond_order": 0.77, "charge": -1.08}, {"atoms": "Si2–O1", "group": "OH", "length_ang": 1.742, "bond_order": 0.65, "charge": -0.87, "hydrogen_bonds_accepted": 1, "angle_from_the_leaving_atom": 118}, {"atoms": "Si2–C3", "group": "CH₂(Si)", "length_ang": 1.907, "bond_order": 0.77, "charge": -1.08, "angle_from_the_leaving_atom": 119}, {"atoms": "Si2–C11", "group": "CH₂(Si)", "length_ang": 2.003, "bond_order": 0.65, "charge": -1.1, "angle_from_the_leaving_atom": 95}, {"atoms": "Si2–O12", "group": "OH", "length_ang": 1.951, "bond_order": 0.4, "charge": -0.85, "hydrogen_bonds_accepted": 2, "angle_from_the_leaving_atom": 90}]}, {"point": "saddle 2", "what": "Between the two ends of its descents, Si2–C10 breaks and H16 moves from O1 to C10.", "unstable_mode_per_cm": "238i", "that_mode_mostly_changes": ["C10–H16", "Si2–C10"], "free_energy_at_25_C_kJ_per_mol": {"ωB97M-V": 125.5, "PBE0-D3(BJ)": 132.6, "r²SCAN-D4": 125.6, "LC-ωPBE-D3(BJ)": 144.1, "ωB97M-V in C-PCM": 122.1}, "energy_without_thermal_terms_by_ωB97M-V_kJ_per_mol": 61.2, "centre": "Si2", "centre's_charge": 1.65, "centre's_neighbours": [{"atoms": "Si2–C10", "group": "CH₂(Si), which leaves", "length_ang": 2.833, "bond_order": 0.18, "charge": -1.22}, {"atoms": "Si2–O1", "group": "OH", "length_ang": 1.686, "bond_order": 0.7, "charge": -0.9, "hydrogen_bonds_accepted": 1, "angle_from_the_leaving_atom": 71}, {"atoms": "Si2–C3", "group": "CH₂(Si)", "length_ang": 1.873, "bond_order": 0.8, "charge": -1.1, "angle_from_the_leaving_atom": 86}, {"atoms": "Si2–C11", "group": "CH₂(Si)", "length_ang": 1.869, "bond_order": 0.8, "charge": -1.1, "angle_from_the_leaving_atom": 86}, {"atoms": "Si2–O12", "group": "OH", "length_ang": 1.735, "bond_order": 0.62, "charge": -0.85, "hydrogen_bonds_accepted": 2, "angle_from_the_leaving_atom": 169}], "other_changing_bonds": [{"atoms": "C10–H16", "length_ang": 1.895, "bond_order": 0.09}], "other_imaginary_modes_counted_as_real_per_cm": ["29i"]}, {"point": "the products' complex", "molecules": "Si₄C₆H₁₇O₂⁻ + 3 H₂O", "free_energy_at_25_C_kJ_per_mol": {"ωB97M-V": -70.4, "PBE0-D3(BJ)": -59.7, "r²SCAN-D4": -73.5, "LC-ωPBE-D3(BJ)": -61.5, "ωB97M-V in C-PCM": -68.4}, "energy_without_thermal_terms_by_ωB97M-V_kJ_per_mol": -129.8, "centre": "Si2", "centre's_charge": 1.68, "centre's_neighbours": [{"atoms": "Si2–C10", "group": "CH₃(Si), which leaves", "length_ang": 4.317, "bond_order": 0, "charge": -0.88}, {"atoms": "Si2–O1", "group": "OH", "length_ang": 1.689, "bond_order": 0.7, "charge": -0.92, "hydrogen_bonds_accepted": 0}, {"atoms": "Si2–C3", "group": "CH₂(Si)", "length_ang": 1.873, "bond_order": 0.76, "charge": -1.12}, {"atoms": "Si2–C11", "group": "CH₂(Si)", "length_ang": 1.878, "bond_order": 0.75, "charge": -1.13}, {"atoms": "Si2–O12", "group": "O", "length_ang": 1.613, "bond_order": 0.9, "charge": -1.03, "hydrogen_bonds_accepted": 3}]}], "barrier": {"at_25_C_kJ_per_mol": {"ωB97M-V": 125.5, "PBE0-D3(BJ)": 132.8, "r²SCAN-D4": 130.0, "LC-ωPBE-D3(BJ)": 144.1, "ωB97M-V in C-PCM": 122.1}, "range_over_the_methods_kJ_per_mol": 22.0, "that_range_as_percent_of_ωB97M-V's_barrier": 18, "by_ωB97M-V_it_runs": "from the separate reactants to saddle 2", "its_parts_by_ωB97M-V_kJ_per_mol": {"energy_in_a_vacuum": -24.7, "the_continuum": 85.9, "zero_point_energy": 9.3, "thermal_enthalpy": -0.3, "minus_T_times_entropy": 55.3}, "the_same_rise_by_the_structures'_B3LYP-D4_kJ_per_mol": 143.5}, "rates": [{"celsius": 25, "barrier_by_ωB97M-V_kJ_per_mol": 125.5, "log10_of_the_rate_per_second_with_1_mol_per_L_of_etchant": {"ωB97M-V": -9.2, "PBE0-D3(BJ)": -10.5, "r²SCAN-D4": -10.0, "LC-ωPBE-D3(BJ)": -12.4, "ωB97M-V in C-PCM": -8.6}, "log10_of_the_dilute_rate_constant_from_the_separate_reactants_by_ωB97M-V_L_per_mol_s": -9.2}, {"celsius": 80, "barrier_by_ωB97M-V_kJ_per_mol": 136.0, "log10_of_the_rate_per_second_with_1_mol_per_L_of_etchant": {"ωB97M-V": -7.2, "PBE0-D3(BJ)": -8.3, "r²SCAN-D4": -7.3, "LC-ωPBE-D3(BJ)": -10.0, "ωB97M-V in C-PCM": -6.7}}], "net_reaction": {"about": "That bond's reaction with the neutral reagent, between separate molecules in the continuum with no explicit water, each at 1 mol/L but for water, which is pure. Against eight measured equilibria, ωB97M-V's net reactions are 28 kJ/mol (109%) too favourable for the four in which HF replaces a borate's OH, and 6 (47%) off on average for the rest.", "smiles": "O + O[Si]12C[SiH]3C[SiH](C[SiH](C3)C1)C2 >> C[SiH]1C[SiH]2C[SiH](C1)C[Si](O)(O)C2", "free_energy_at_25_C_kJ_per_mol": {"ωB97M-V": -61.4, "PBE0-D3(BJ)": -53.9, "r²SCAN-D4": -65.4, "LC-ωPBE-D3(BJ)": -53.0, "CCSD(T)": -58.7, "ωB97M-V in C-PCM": -65.0}, "energy_without_thermal_terms_by_ωB97M-V_kJ_per_mol": -88.9}, "starts_in_the_search": 8023, "series": ["SiR with three bridges to the cage Si₄(CH₂)₆, in which what changes is the group R on the centre", "Si(OH)–CH₂ at a corner of the cage Si₄(CH₂)₆, whose other corners bear H with each etchant"], "structures_ang": {"the separate cluster": ["O -2.547 0.516 2.208", "Si -1.295 0.291 1.115", "C 0.211 1.302 1.573", "Si 1.638 0.973 0.393", "C 1.087 1.416 -1.347", "Si -0.422 0.418 -1.853", "C 0.013 -1.409 -1.768", "Si 0.550 -1.900 -0.036", "C 2.041 -0.862 0.444", "C -0.854 -1.519 1.157", "C -1.804 0.759 -0.623", "H -2.881 1.419 2.313", "H -0.041 2.378 1.549", "H 0.523 1.056 2.604", "H 2.832 1.780 0.785", "H 1.912 1.226 -2.056", "H 0.850 2.494 -1.397", "H -0.854 0.788 -3.234", "H -0.863 -2.011 -2.068", "H 0.826 -1.628 -2.483", "H 0.887 -3.354 0.014", "H 2.877 -1.076 -0.246", "H 2.373 -1.139 1.461", "H -1.737 -2.126 0.887", "H -0.552 -1.806 2.180", "H -2.067 1.831 -0.659", "H -2.702 0.186 -0.914"], "the reactants' complex": ["O 1.679 -0.413 -1.153", "Si 0.436 0.060 -0.219", "C 0.777 1.716 0.622", "Si -0.637 2.285 1.711", "C -0.950 0.982 3.029", "Si -1.357 -0.677 2.245", "C -2.892 -0.472 1.181", "Si -2.607 0.809 -0.165", "C -2.183 2.447 0.655", "C -1.155 0.265 -1.215", "C 0.072 -1.191 1.148", "O 3.656 1.284 -1.521", "O 1.170 -1.110 -3.616", "O 2.939 -2.601 -0.497", "O 2.310 -3.609 -3.038", "H 2.438 -3.006 0.226", "H 0.973 2.479 -0.153", "H 1.697 1.627 1.230", "H -0.318 3.597 2.355", "H -1.784 1.302 3.678", "H -0.055 0.880 3.667", "H -1.605 -1.698 3.310", "H -3.153 -1.441 0.718", "H -3.746 -0.167 1.812", "H -3.841 0.959 -0.997", "H -3.030 2.780 1.281", "H -2.022 3.217 -0.121", "H -0.983 1.006 -2.017", "H -1.398 -0.695 -1.706", "H -0.152 -2.170 0.687", "H 0.980 -1.322 1.766", "H 1.867 -2.787 -3.349", "H 0.207 -1.124 -3.709", "H 1.333 -0.809 -2.660", "H 2.441 -1.741 -0.707", "H 2.887 0.649 -1.364", "H 2.571 -3.377 -2.117", "H 3.434 2.066 -0.996"], "saddle 1": ["O -1.440 -1.736 -1.500", "Si -0.710 -0.623 -0.418", "C 1.171 -0.518 -0.336", "Si 1.770 0.414 1.178", "C 1.388 -0.612 2.702", "Si -0.466 -0.908 2.798", "C -1.301 0.761 3.027", "Si -0.988 1.823 1.511", "C 0.869 2.057 1.330", "C -1.686 0.933 0.014", "C -1.043 -1.663 1.192", "O -0.367 0.394 -2.461", "O 1.388 -0.645 -4.006", "O 0.349 -3.077 -3.169", "O 0.655 2.775 -2.345", "H -1.881 -2.447 -1.012", "H 1.569 -1.546 -0.262", "H 1.604 -0.061 -1.236", "H 3.243 0.659 1.071", "H 1.919 -1.578 2.638", "H 1.737 -0.096 3.614", "H -0.780 -1.796 3.964", "H -0.911 1.257 3.933", "H -2.388 0.622 3.161", "H -1.649 3.157 1.663", "H 1.252 2.598 2.214", "H 1.079 2.682 0.446", "H -1.756 1.635 -0.829", "H -2.714 0.624 0.277", "H -0.555 -2.651 1.079", "H -2.130 -1.856 1.272", "H -1.227 0.452 -2.902", "H 0.660 -0.210 -3.412", "H 1.158 -0.401 -4.914", "H -0.307 -2.652 -2.571", "H 0.805 -2.299 -3.566", "H 0.247 1.839 -2.365", "H 1.435 2.694 -1.777"], "intermediate 1": ["O -1.455 -1.761 -1.517", "Si -0.647 -0.556 -0.553", "C 1.246 -0.542 -0.327", "Si 1.811 0.393 1.192", "C 1.387 -0.626 2.710", "Si -0.473 -0.902 2.740", "C -1.280 0.778 2.993", "Si -0.936 1.841 1.485", "C 0.927 2.048 1.322", "C -1.647 0.978 -0.015", "C -1.017 -1.611 1.108", "O -0.327 0.266 -2.293", "O 1.468 -0.715 -3.946", "O 0.175 -3.124 -3.281", "O 0.762 2.680 -2.363", "H -1.856 -2.435 -0.949", "H 1.585 -1.586 -0.200", "H 1.767 -0.138 -1.208", "H 3.289 0.632 1.126", "H 1.913 -1.596 2.658", "H 1.713 -0.114 3.632", "H -0.825 -1.799 3.892", "H -0.889 1.255 3.908", "H -2.372 0.660 3.115", "H -1.566 3.192 1.649", "H 1.307 2.592 2.205", "H 1.160 2.661 0.435", "H -1.764 1.707 -0.832", "H -2.661 0.642 0.270", "H -0.544 -2.606 0.996", "H -2.109 -1.792 1.169", "H -1.161 0.366 -2.773", "H 0.777 -0.317 -3.324", "H 1.234 -0.387 -4.827", "H -0.432 -2.670 -2.648", "H 0.717 -2.380 -3.625", "H 0.337 1.773 -2.288", "H 0.382 3.191 -1.634"], "saddle 2": ["O -0.653 -1.564 -1.901", "Si -0.507 -0.138 -1.014", "C 0.913 0.974 -1.519", "Si 1.963 1.685 -0.132", "C 0.870 2.114 1.334", "Si 0.051 0.579 2.044", "C 1.378 -0.633 2.552", "Si 2.470 -1.129 1.089", "C 3.256 0.453 0.414", "C 1.497 -1.964 -0.193", "C -1.087 -0.187 0.761", "O -1.867 0.706 -1.683", "O -2.881 -3.073 -1.436", "O -2.645 3.051 -0.452", "O -4.294 -0.630 -1.311", "H 0.128 -2.043 -1.501", "H 1.583 0.418 -2.196", "H 0.494 1.816 -2.100", "H 2.619 2.933 -0.639", "H 0.101 2.845 1.026", "H 1.483 2.595 2.117", "H -0.778 0.968 3.230", "H 0.907 -1.536 2.980", "H 2.003 -0.183 3.345", "H 3.623 -1.902 1.710", "H 3.909 0.201 -0.442", "H 3.896 0.911 1.190", "H 1.018 -2.883 0.204", "H 2.139 -2.259 -1.048", "H -2.065 0.323 0.811", "H -1.259 -1.238 1.048", "H -1.787 0.927 -2.623", "H -2.047 -2.560 -1.595", "H -2.760 -3.476 -0.563", "H -1.910 3.317 0.120", "H -2.338 2.213 -0.874", "H -3.483 -0.088 -1.437", "H -3.941 -1.546 -1.318"], "the products' complex": ["O 0.280 0.711 -3.008", "Si 0.589 0.598 -1.351", "C 0.586 -1.244 -1.012", "Si 0.434 -1.713 0.808", "C 0.453 -0.172 1.883", "Si -0.947 0.984 1.395", "C -2.559 0.081 1.733", "Si -2.746 -1.599 0.910", "C -1.180 -2.611 1.147", "C -3.194 -1.434 -0.901", "C -0.799 1.458 -0.423", "O 2.008 1.268 -0.981", "O 2.240 3.077 0.908", "O 3.349 2.526 -2.865", "O 3.941 -0.235 -0.017", "H 0.240 1.609 -3.368", "H 1.524 -1.660 -1.419", "H -0.238 -1.722 -1.569", "H 1.573 -2.605 1.183", "H 0.331 -0.465 2.941", "H 1.423 0.344 1.791", "H -0.900 2.218 2.238", "H -3.416 0.719 1.453", "H -2.621 -0.076 2.826", "H -3.876 -2.323 1.573", "H -1.242 -3.525 0.529", "H -1.153 -2.940 2.203", "H -4.136 -0.872 -1.015", "H -2.416 -0.907 -1.473", "H -0.631 2.546 -0.504", "H -1.762 1.250 -0.919", "H 3.773 -1.136 -0.328", "H 2.126 2.377 0.192", "H 2.175 2.587 1.739", "H 2.837 2.047 -2.141", "H 4.085 2.954 -2.405", "H 3.185 0.311 -0.398", "H -3.333 -2.429 -1.356"]}, "run_times": ["search by a learned potential (OrbMol-v2) plus a model of solvation (38 atoms): 957 s on 32 vCPUs (Intel Xeon).", "convergence of saddles, with the descents to their ends, by B3LYP-D4 in C-PCM water, in PySCF, 3 runs (38 atoms): 1,415 to 1,661 s each on 16 vCPUs (AMD EPYC, Intel Xeon).", "relaxation of the lowest candidates by B3LYP-D4 in C-PCM water, in PySCF, 3 runs (38 atoms): 773 to 876 s each on 16 vCPUs (AMD EPYC, Intel Xeon).", "vibrations by B3LYP-D4 in C-PCM water, in PySCF, 6 runs (30 to 38 atoms): 657 to 1,904 s each on 32 vCPUs (AMD EPYC, Intel Xeon).", "def2-TZVPD single points in PySCF, in four functionals in SMD water, and in ωB97M-V also in C-PCM and a vacuum, 8 runs (30 to 38 atoms): 619 to 1,558 s each on 8 vCPUs (AMD EPYC).", "search by a learned potential (OrbMol-v2) plus a model of solvation, 3 runs (11 to 30 atoms): 41 to 298 s each on 16 vCPUs (AMD EPYC, Intel Xeon).", "relaxation of the lowest candidates by B3LYP-D4 in C-PCM water, in PySCF, 2 runs (27 to 30 atoms): 58 to 375 s each on 8 vCPUs (AMD EPYC).", "vibrations by B3LYP-D4 in C-PCM water, in PySCF (27 atoms): 753 s on 16 vCPUs (AMD EPYC).", "relaxation of the lowest candidates by B3LYP-D4 in C-PCM water, in PySCF, 2 runs (3 to 11 atoms): 17 to 108 s each on 4 vCPUs (AMD EPYC).", "vibrations by B3LYP-D4 in C-PCM water, in PySCF, 2 runs (3 to 11 atoms): 7 to 101 s each on 4 vCPUs (AMD EPYC).", "search by a learned potential (OrbMol-v2) plus a model of solvation (3 atoms): 10 s on 4 vCPUs (AMD EPYC).", "def2-TZVPD single points in PySCF, in four functionals in SMD water, and in ωB97M-V also in C-PCM and a vacuum, 3 runs (3 to 27 atoms): 18 to 974 s each on 4 vCPUs (AMD EPYC)."]}